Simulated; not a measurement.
{"formula": "Sr6Sb3P", "space_group": "P2_1/c", "property": "effective masses", "method": {"name": "r²SCAN+rVV10 without spin–orbit coupling or phonons, as the bare bands' conductivity masses, averaged over each edge's carriers at 300 K", "program": "The DFT code and BoltzTraP2 26.3.1", "known_error": "In our tests against HSE06 with spin–orbit coupling, r²SCAN's mean masses were 8% off for the electrons of 12 semiconductors and 13% off for the holes of nine, which were mostly too light."}, "notes": ["A carrier's mass is the harmonic mean over directions.", "The distance to the next band is the least at one k-point, among the states within 0.1 eV of the edge.", "Spin–orbit coupling on its heavy atoms can change the masses markedly.", "The remaining notes are on the crystal's structure and ground state.", "The gap in r²SCAN+rVV10 is typically 20 to 30% too narrow, by our tests."], "values": {"electron_mass_mₑ": 0.25, "electron_masses_by_direction_mₑ": {"at 13° from a": 0.23, "along b": 0.24, "at 13° from the normal to the ab plane": 0.28}, "electron_density_of_states_mass_mₑ": 0.23, "effective_density_of_conduction_states_at_300_K_per_cm3": 2.8e+18, "conduction_bottom_at": "Γ", "distance_to_the_next_conduction_band_eV": 0.15, "hole_mass_mₑ": 2.1, "hole_masses_by_direction_mₑ": {"at 7° from c": 1.2, "along b": 2.9, "at 7° from the normal to the bc plane": 4.3}, "hole_density_of_states_mass_mₑ": 2.2, "effective_density_of_valence_states_at_300_K_per_cm3": 8.2e+19, "valence_top_at": "Γ", "distance_to_the_next_valence_band_eV": 0.0}, "structure": {"cell": {"a": 7.975, "b": 8.538, "c": 13.829, "beta": 124.91}, "sites": [["Sr", "4e", 0.1312, 0.1809, 0.4355], ["Sr", "4e", 0.251, 0.6999, 0.4278], ["Sr", "4e", 0.3995, 0.0687, 0.2595], ["Sb", "2a", 0, 0, 0], ["Sb", "4e", 0.2227, 0.0772, 0.7478], ["P", "2d", 0.5, 0, 0.5]], "relaxed_in": "r²SCAN+rVV10", "starting_structure": "a calculated one from the Alexandria database"}, "ground_state": {"method": "r²SCAN+rVV10", "program": "dft", "energy_above_hull_meV_per_atom": 54, "magnetic_order": "none"}, "run_times": {"this_property": ["r²SCAN+rVV10 single point with band energies, 6 runs (20 atoms, 12 k-points): from 18 s (bands at 25 k-points) to 72 s (bands at 320 k-points) on 16 vCPUs, summing to 4.6 min.", "BoltzTraP2, band interpolation and Boltzmann transport (20 atoms, 10 bands, 567 irreducible k-points): 10 s on 4 vCPUs (AMD EPYC).", "Together these used 74 vCPU-minutes."]}}